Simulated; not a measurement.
{"material": "amorphous LaTaO₄ on GaSb", "family": "amorphous insulators on silicon, germanium and other cubic channels", "design": {"channel": "GaSb", "host": "La", "guest": "Ta", "share": 0.5, "nitrogen": 0}, "what": "one cell of amorphous LaTaO₄", "formula": "La16Ta16O64", "method": "Quenched from the melt with the learned potential PET-MAD, which also gave the vibrations, and relaxed with its cell in r²SCAN (our DFT code). The gap with vibrations is from one snapshot, so its difference from the gap at rest is noisy. A gap is at Γ. It passes over one filled level for every 20 anions, and up to as many empty ones that are spread over fewer than ten atoms. The optical permittivity is from r²SCAN in VASP.", "check_against_measurements": {"summary": "This method failed its check, against internal photoemission from one group on 12 channels and photoemission from seven groups on silicon. Between channels, a change in the insulator's conduction edge over the channel's valence edge was 0.68 eV off (root mean square), where 0.5 was allowed and predicting no change gives 0.70. A change of insulator was 0.69 eV off for electrons, against 0.64, and 0.87 for holes, against 0.92. Without silica, both were about twice as far off as predicting no change. Against internal photoemission, the conduction edges of insulators other than silica lay 0.5 eV too low on silicon, on average, and 0.5 eV too high on germanium. Barriers for holes were 0.7 eV too high on average, and Al₂O₃'s and HfO₂'s on silicon 0.9 to 2.3 eV too high. Nine of the alloy channels weren't compared, SiGe among them. The channel's gap, which the barrier for electrons subtracts, is unchecked, as are the density, the permittivity and the bonds.", "properties": {}}, "caveats": ["By our own rule, a cell is partly crystallised if its cations' strongest Bragg peak is over half a perfect crystal's. Glassy ones have 0.15 to 0.4 of it, and some lie between.", "The hybrid's gaps of these glasses can miss those of real films by about 2 eV either way. Silica's is 9.9 eV against a measured 8.9 (Afanas'ev and Stesmans, 2000)."], "quench_ps": 14.1, "partly_crystallised": false, "density_g_cm3": 6.98, "optical_permittivity_zz": 4.107, "gap_ev": {"r2scan": 4.026, "hse06": 5.091, "dielectric_dependent_pbe0": 5.796, "dielectric_dependent_pbe0_with_vibrations": 5.591}, "cations": {"La": {"anions_around": 7.188, "median_bond_angstrom": 2.508}, "Ta": {"anions_around": 5.438, "median_bond_angstrom": 1.939}}, "largest_force_left_ev_angstrom": 0.147, "structure_from_learned_potential": {"lattice_angstrom": [[11.517, 0.0, 0.0], [0.0, 11.517, 0.0], [0.0, 0.0, 11.517]], "sites_fractional": [["Ta", 0.6865, 0.8744, 0.036], ["La", 0.8889, 0.8189, 0.8314], ["O", 0.943, 0.4422, 0.8108], ["La", 0.1068, 0.0604, 0.2765], ["O", 0.1167, 0.1738, 0.882], ["O", 0.0498, 0.7503, 0.9251], ["O", 0.3305, 0.3161, 0.7293], ["La", 0.6581, 0.094, 0.8179], ["O", 0.6256, 0.8204, 0.1749], ["Ta", 0.1247, 0.2888, 0.5032], ["O", 0.7741, 0.6321, 0.842], ["O", 0.5104, 0.2655, 0.026], ["La", 0.5462, 0.6202, 0.8307], ["O", 0.2237, 0.9023, 0.5632], ["O", 0.0906, 0.5532, 0.1885], ["O", 0.8613, 0.0834, 0.4649], ["O", 0.66, 0.453, 0.1816], ["O", 0.1083, 0.2194, 0.6482], ["O", 0.374, 0.7264, 0.8303], ["O", 0.061, 0.2739, 0.3443], ["La", 0.1882, 0.0557, 0.7411], ["O", 0.3883, 0.1139, 0.8663], ["Ta", 0.0592, 0.8214, 0.5817], ["O", 0.0078, 0.9127, 0.4459], ["Ta", 0.418, 0.28, 0.8635], ["O", 0.401, 0.1065, 0.5696], ["Ta", 0.2895, 0.8292, 0.1765], ["O", 0.8204, 0.1491, 0.7204], ["O", 0.7712, 0.5331, 0.58], ["O", 0.6067, 0.811, 0.9125], ["La", 0.4764, 0.2987, 0.5746], ["Ta", 0.6244, 0.5746, 0.5383], ["Ta", 0.5689, 0.4265, 0.0494], ["Ta", 0.3583, 0.3887, 0.3169], ["O", 0.6812, 0.1781, 0.2153], ["O", 0.4678, 0.2682, 0.3321], ["O", 0.261, 0.1457, 0.1377], ["Ta", 0.2005, 0.7284, 0.8526], ["O", 0.5903, 0.9561, 0.6862], ["O", 0.8627, 0.7653, 0.3248], ["O", 0.9274, 0.4775, 0.3345], ["La", 0.9597, 0.5514, 0.5207], ["La", 0.4229, 0.9152, 0.9035], ["Ta", 0.3162, 0.0077, 0.4773], ["O", 0.5527, 0.2601, 0.7657], ["O", 0.5746, 0.7081, 0.4437], ["O", 0.9258, 0.7398, 0.6199], ["La", 0.5598, 0.6364, 0.2467], ["O", 0.1857, 0.1114, 0.4629], ["O", 0.7968, 0.988, 0.9329], ["O", 0.9024, 0.5514, 0.0466], ["O", 0.4629, 0.4447, 0.9063], ["O", 0.8905, 0.3162, 0.1783], ["Ta", 0.0255, 0.3993, 0.2283], ["Ta", 0.157, 0.2162, 0.0336], ["O", 0.935, 0.3181, 0.5297], ["O", 0.685, 0.2546, 0.5247], ["O", 0.7091, 0.9078, 0.4631], ["O", 0.7062, 0.4027, 0.9482], ["O", 0.1253, 0.439, 0.5731], ["O", 0.3198, 0.9807, 0.3157], ["La", 0.1339, 0.3838, 0.7853], ["Ta", 0.8353, 0.5028, 0.9133], ["Ta", 0.5903, 0.8536, 0.5605], ["Ta", 0.83, 0.1998, 0.5685], ["O", 0.6202, 0.7221, 0.6539], ["O", 0.4361, 0.8745, 0.5086], ["O", 0.2748, 0.3228, 0.9582], ["O", 0.1981, 0.5613, 0.8767], ["O", 0.2641, 0.7265, 0.0525], ["O", 0.1609, 0.7238, 0.6948], ["O", 0.5588, 0.5935, 0.0371], ["O", 0.3789, 0.525, 0.4011], ["O", 0.5151, 0.5071, 0.6369], ["O", 0.0319, 0.1324, 0.1059], ["La", 0.9787, 0.7156, 0.1462], ["La", 0.7384, 0.3385, 0.323], ["La", 0.3109, 0.6896, 0.4913], ["O", 0.3586, 0.732, 0.2862], ["O", 0.6018, 0.0241, 0.0258], ["O", 0.8295, 0.7932, 0.0342], ["O", 0.8815, 0.9937, 0.2409], ["O", 0.2835, 0.3196, 0.4613], ["O", 0.4294, 0.4535, 0.1723], ["O", 0.2288, 0.899, 0.8648], ["La", 0.4847, 0.1185, 0.1723], ["La", 0.8277, 0.1383, 0.0943], ["O", 0.1172, 0.6971, 0.4743], ["La", 0.2523, 0.5098, 0.0649], ["O", 0.3903, 0.9305, 0.101], ["Ta", 0.856, 0.9152, 0.3788], ["O", 0.0295, 0.9295, 0.7055], ["O", 0.611, 0.4833, 0.4053], ["O", 0.082, 0.3618, 0.0602], ["O", 0.1333, 0.8672, 0.2036], ["O", 0.2172, 0.3803, 0.2378]]}, "structure_after_r2scan": {"lattice_angstrom": [[11.311, -0.204, 0.409], [-0.204, 11.252, -0.006], [0.409, -0.006, 11.499]], "sites_fractional": [["Ta", 0.6881, 0.9071, 0.0233], ["La", 0.8455, 0.8174, 0.799], ["O", 0.9416, 0.4397, 0.7869], ["La", 0.0831, 0.033, 0.3385], ["O", 0.0788, 0.2132, 0.9439], ["O", 0.0346, 0.8017, 0.8963], ["O", 0.3455, 0.3201, 0.7258], ["La", 0.6967, 0.1804, 0.8742], ["O", 0.6103, 0.8906, 0.1703], ["Ta", 0.1506, 0.2714, 0.5283], ["O", 0.7582, 0.6235, 0.8445], ["O", 0.5205, 0.2663, 0.0106], ["La", 0.5398, 0.6396, 0.8167], ["O", 0.1714, 0.8878, 0.4812], ["O", 0.0636, 0.5675, 0.1997], ["O", 0.8892, 0.0697, 0.4376], ["O", 0.6646, 0.4715, 0.1602], ["O", 0.1312, 0.2012, 0.6799], ["O", 0.3691, 0.7473, 0.8417], ["O", 0.0866, 0.2596, 0.3787], ["La", 0.0843, 0.0443, 0.81], ["O", 0.3197, 0.1499, 0.9368], ["Ta", 0.0496, 0.7864, 0.5702], ["O", 0.945, 0.8431, 0.443], ["Ta", 0.4175, 0.2874, 0.8634], ["O", 0.4688, 0.0517, 0.5036], ["Ta", 0.2825, 0.8397, 0.1635], ["O", 0.8029, 0.1058, 0.7045], ["O", 0.717, 0.5172, 0.6195], ["O", 0.6171, 0.8274, 0.9023], ["La", 0.4865, 0.2523, 0.5641], ["Ta", 0.6087, 0.59, 0.5303], ["Ta", 0.5661, 0.4354, 0.0405], ["Ta", 0.3735, 0.3672, 0.302], ["O", 0.7093, 0.1749, 0.1741], ["O", 0.5071, 0.2746, 0.3349], ["O", 0.3197, 0.2278, 0.1916], ["Ta", 0.1941, 0.7488, 0.8433], ["O", 0.5614, 0.9473, 0.6953], ["O", 0.7868, 0.75, 0.2842], ["O", 0.9219, 0.4506, 0.3846], ["La", 0.9254, 0.5047, 0.5779], ["La", 0.4316, 0.9588, 0.8665], ["Ta", 0.3241, 0.9722, 0.4646], ["O", 0.5237, 0.1844, 0.7721], ["O", 0.5568, 0.7282, 0.4363], ["O", 0.9149, 0.7011, 0.6466], ["La", 0.5792, 0.6603, 0.2427], ["O", 0.2283, 0.1106, 0.4845], ["O", 0.8177, 0.0236, 0.9512], ["O", 0.9287, 0.5634, 0.0158], ["O", 0.52, 0.4312, 0.8654], ["O", 0.9232, 0.3206, 0.2008], ["Ta", 0.0447, 0.4167, 0.2721], ["Ta", 0.2098, 0.2207, 0.0625], ["O", 0.9549, 0.2802, 0.571], ["O", 0.7029, 0.2497, 0.5109], ["O", 0.6836, 0.938, 0.4532], ["O", 0.7319, 0.3801, 0.9553], ["O", 0.1436, 0.43, 0.5933], ["O", 0.3423, 0.9559, 0.3039], ["La", 0.1442, 0.3844, 0.8082], ["Ta", 0.8414, 0.5036, 0.904], ["Ta", 0.5568, 0.8713, 0.5561], ["Ta", 0.8334, 0.1687, 0.557], ["O", 0.6296, 0.7389, 0.6336], ["O", 0.3864, 0.839, 0.5459], ["O", 0.2867, 0.3678, 0.9554], ["O", 0.1818, 0.5811, 0.8817], ["O", 0.2093, 0.7555, 0.0387], ["O", 0.1665, 0.7308, 0.6818], ["O", 0.535, 0.5983, 0.0197], ["O", 0.4322, 0.5146, 0.3565], ["O", 0.4656, 0.5286, 0.5995], ["O", 0.1114, 0.1041, 0.1426], ["La", 0.9805, 0.7439, 0.1139], ["La", 0.7345, 0.3464, 0.3044], ["La", 0.2811, 0.5759, 0.4939], ["O", 0.3587, 0.7067, 0.2115], ["O", 0.5874, 0.0443, 0.9854], ["O", 0.8107, 0.7981, 0.0242], ["O", 0.8992, 0.9672, 0.2284], ["O", 0.3142, 0.327, 0.4727], ["O", 0.4236, 0.4353, 0.1466], ["O", 0.2339, 0.9265, 0.8223], ["La", 0.5083, 0.1044, 0.1751], ["La", 0.9031, 0.1425, 0.1054], ["O", 0.0875, 0.6431, 0.4864], ["La", 0.2542, 0.5469, 0.0821], ["O", 0.3722, 0.9511, 0.0741], ["Ta", 0.8205, 0.8886, 0.3585], ["O", 0.9994, 0.9178, 0.6766], ["O", 0.6638, 0.5243, 0.3882], ["O", 0.1397, 0.3596, 0.1243], ["O", 0.128, 0.8612, 0.2306], ["O", 0.2164, 0.4494, 0.3138]]}, "run_times": ["r²SCAN and HSE06 on the channel's crystal in our DFT code (8 atoms): 64 s on 16 vCPUs (AMD EPYC).", "melt, quench and vibrations of the glass with PET-MAD, 6 runs (96 atoms): 707 to 2,110 s each on 4 vCPUs (AMD EPYC, Intel Xeon).", "r²SCAN relaxation of the glass in our DFT code, 6 runs (96 atoms): 249 to 568 s each on 16 vCPUs (AMD EPYC).", "levels of the glass in our DFT code, once with HSE06 and twice with dielectric-dependent PBE0, 6 runs (96 atoms): 239 to 573 s each on 16 vCPUs (AMD EPYC, Intel Xeon).", "melt and quench of the insulator on the channel with PET-MAD, 10 runs (244 atoms): 718 to 1,543 s each on 16 vCPUs (AMD EPYC, Intel Xeon).", "r²SCAN relaxation of the stack in our DFT code, 10 runs (244 atoms): 389 to 604 s each on 16 vCPUs (AMD EPYC, Intel Xeon)."]}